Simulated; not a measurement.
{"formula": "Ti2BrCl3", "space_group": "Pmn2_1", "property": "refractive index and optical absorption", "method": {"name": "r²SCAN+U+rVV10 by independent particles, moved to HSE06's gap, without excitons, local fields, phonons or spin–orbit coupling", "program": "dft", "known_error": "We have no test on magnets, and in our tests on 54 other crystals with direct gaps over 1.2 eV, it missed the refractive index measured below the gap by 3% on average."}, "notes": ["In a magnet one shift for all transitions is crude, and those within an ion's own shell, which colour many such crystals, are missing. Local fields would lower the index and the absorption most for light polarised perpendicular to its layers. In our tests on four layered semiconductors, that index less the one within the layers was 0.2 to 0.6 too high, so a large birefringence may be half the real one, and a small one many times too small or of the wrong sign.", "The onsets share the error of HSE06's gap. In our tests on 44 magnetic insulators of 3d metals, HSE06 missed the measured gap, mostly an edge of absorption, by 0.7 eV on average, and was usually too wide.", "Coordinates of k are in the reciprocal axes of the conventional cell.", "The remaining notes are on the crystal's structure and ground state.", "In our tests on five chlorides and bromides, the gap in r²SCAN with a U was up to 1.5 eV too narrow.", "r²SCAN+U+rVV10 can choose the wrong magnetic order, or give one to a crystal that really has none."], "caution": "Some of these results are doubtful; see the notes after them.", "structure": {"cell": {"a": 3.768, "b": 6.473, "c": 11.919}, "sites": [["Ti", "2a", 0, -0.0852, -0.0009], ["Ti", "2a", 0, 0.5805, 0.5], ["Br", "2a", 0, 0.2531, 0.8666], ["Cl", "2a", 0, 0.2478, 0.3832], ["Cl", "2a", 0, 0.5802, 0.1153], ["Cl", "2a", 0, 0.9176, 0.6138]], "relaxed_in": "r²SCAN+U+rVV10 (U = 1.4 eV on Ti)", "starting_structure": "a calculated one from the Open Quantum Materials Database"}, "values": {"refractive_index_at_long_wavelengths": 1.91, "electronic_permittivity": 3.65, "refractive_index_at_589_nm": 1.98, "refractive_index_at_589_nm_by_polarisation": {"along a": 2.07, "along b": 2.0, "along c": 1.86}, "birefringence_at_long_wavelengths": 0.134, "birefringence_at_589_nm": 0.209, "abbe_number": 11, "onset_of_direct_absorption_at_1_per_μm_eV": 2.81, "onset_above_band_gap_eV": 0.22, "onset_of_direct_absorption_at_10_per_μm_eV": 2.87, "direct_absorption_at_589_nm_per_μm": 0, "efficiency_of_an_ideal_solar_cell_0.5_μm_thick_by_direct_absorption_percent": 5.2}, "ground_state": {"method": "r²SCAN+U+rVV10", "program": "dft", "energy_above_hull_meV_per_atom": 4, "magnetic_order": "ferrimagnetic"}, "notes_on_the_results": {"notes": ["Every transition is moved up by 0.57 eV, which makes the least direct gap 2.81 eV, as in HSE06. The band gap in HSE06 is 2.59 eV, and without phonons nothing is absorbed between the two.", "The transition across r²SCAN+U+rVV10's least direct gap, at a point near k = (0.33, 0.47, 0), is weak: its Kane energy 2|p|²/m is 0.13 eV, as a mean over polarisations (0.38 along a, 0.00 along b and 0.00 along c). No transition at that point up to 3.0 eV higher has a mean Kane energy of 1 eV. But absorption is strong just above that gap, so the transition across the least direct gap doesn't describe the edge.", "Some polarisation reaches 1 per μm at 2.81 eV, but from 3.32 to 3.51 eV none does, and only at 3.89 eV do they all. By axis, it is first reached at 2.81 eV along a, 2.85 eV along b and 3.89 eV along c. In between, the strongest absorption falls back to 0.00 per μm, at 3.42 eV.", "Up to 10 eV, the mean ε₂, smoothed by 0.1 eV, has peaks of 1.2 at 2.9 eV, 1.0 at 3.9 eV, 0.84 at 5.0 eV and 5.3 at 7.7 eV.", "Sunlight (AM1.5G) offers 5.2 mA/cm² above the band gap of 2.59 eV, of which a film 500 nm thick on a mirror, with no reflection at its front, absorbs 2.5 by direct transitions. With only the radiative loss of a perfect absorber with that gap, a film's efficiency would be 5.2%.", "A weaker band lies below the main absorption, and the onset at 1 per μm may be either's.", "The remaining notes are on the crystal's structure and ground state.", "The crystal's relaxation moved far from the starting structure.", "Its opposed Ti moments are equal, as in an antiferromagnet, and it counts as ferrimagnetic only because no symmetry relates their sites."]}, "run_times": {"this_property": ["HSE06 single point with band energies (12 atoms, 30 k-points, bands at 8 k-points, spin-polarised): 45 s on 16 vCPUs (AMD EPYC).", "r²SCAN+U+rVV10 single point with independent-particle optics (12 atoms, 120 k-points, 30-point k-mesh for the optics, 126 bands, k·p interpolation between the k-points, spin-polarised): 56 s on 16 vCPUs (AMD EPYC).", "r²SCAN+U+rVV10 single point with independent-particle optics (12 atoms, 120 k-points, 1 k-point for the optics, 42 empty bands, spin-polarised): 41 s on 16 vCPUs (AMD EPYC).", "Together these used 38 vCPU-minutes."]}}